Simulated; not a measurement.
{"formula": "YMgAu2Ga2", "space_group": "P-3m1", "property": "Mössbauer parameters", "of": {"nucleus": "197Au"}, "method": {"name": "r²SCAN", "program": "dft", "known_error": "Those of linear gold(I) were 11 to 38% too small, and those of square-planar gold(III) up to 1.9 mm/s off, most of all where the measured one is near zero."}, "notes": ["Spin–orbit coupling is left out, which can move the gradients at and beside Au. In our tests it moved some heavy elements' by next to nothing, and Bi's in Bi₂Se₃ by over half.", "The line was fitted to shifts from −1.47 to +2.45 mm/s, so one outside that range may be further off."], "values": {"sites": {"Au": {"isomer_shift_mm_per_s": null, "quadrupole_splitting_mm_per_s": 2.4, "Vzz_1e21_V_per_m2": 22.6, "asymmetry": 0, "Vzz_axis": "along c"}}}, "structure": {"cell": {"a": 4.427, "c": 6.805}, "sites": [["Y", "1a", 0, 0, 0], ["Mg", "1b", 0, 0, 0.5], ["Au", "2d", "1/3", "2/3", 0.2809], ["Ga", "2d", "1/3", "2/3", 0.723]], "relaxed_in": "r²SCAN", "starting_structure": "a calculated one from the Alexandria database"}, "ground_state": {"method": "r²SCAN", "program": "dft", "energy_above_hull_meV_per_atom": 7, "magnetic_order": "none"}, "notes_on_the_results": {"notes": ["The parameters are for atoms at rest. Velocities are for the γ ray of 77.3 keV. The splitting has the sign of eQVzz, for the ground level's tabulated quadrupole moment Q of +547 mb (Stone, IAEA, INDC(NDS)-0833, 2021).", "At Au the isomer shift comes out as +4.55 mm/s.", "By Löwdin's projections in the DFT code, Au's d orbitals hold 9.59 electrons, and dxy + dx²−y² − (dxz + dyz)/2 − dz² is −0.05, with z along the axis of Vzz. These counts move charge from anions to cations, so they compare only between sites with like neighbours, and to about 0.03 electron. A positive imbalance makes Vzz more positive, but uneven p orbitals, which aren't counted, often outweigh it.", "The isomer shift is against a source in Pt, from the density at the nucleus by a straight line that is fitted to the measured shifts of 12 sites. It misses those by nearly a fifth of their range, so the shift isn't given as a value."]}, "run_times": {"this_property": ["r²SCAN single point with electric field gradients (6 atoms, 3,600 k-points): 58 s on 4 vCPUs (Intel Xeon).", "r²SCAN single point with electric field gradients on a coarser k-mesh as a check (6 atoms, 2,250 k-points): 46 s on 4 vCPUs (Intel Xeon).", "r²SCAN single point (6 atoms, 972 k-points): 21 s on 4 vCPUs (AMD EPYC).", "Together these used 8.3 vCPU-minutes."]}}